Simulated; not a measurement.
{"formula": "Y2NiSi3", "space_group": "Fmmm", "property": "relaxed structure and formation energy", "method": {"name": "r²SCAN", "program": "dft", "known_error": "On alloys and other crystals with few anions or none in our tests, it missed measured formation enthalpies by 0.05 eV per atom and volumes by 1.5% on average. Its competing phases and elements may have used one too. Put on one zero, their energies agreed within 0.13 meV per atom in nine of ten, but about one magnetic run in fifty ended in another state."}, "notes": ["A learned potential took the relaxation's first steps, and DFT finished it. No distortion of lower symmetry was looked for, except any that an order of spins or orbitals brings, so the crystal may be unstable against one.", "The hull is built from a list of measured and predicted phases of these elements, in the same method. Most of those were relaxed by a learned potential and then loosely by DFT, which in a few left the potential's cell as it was.", "In our tests the cohesive energies of 22 transition metals missed by 0.4 eV per atom on average, and a compound carries its elements' errors in proportion.", "The states at the Fermi level are averaged over about 0.1 eV.", "A label such as Y1 counts that element's sites, in the structure's order.", "The formation energy is relative to hcp Y (ferromagnetic in r²SCAN, unlike the real metal; the moments lower it by about 40 meV per atom), ferromagnetic fcc Ni and diamond Si."], "values": {"formation_energy_eV_per_atom": -0.905, "energy_above_hull_meV_per_atom": 0, "cohesive_energy_eV_per_atom": 5.39, "band_gap_eV": 0.0, "states_at_fermi_level_per_eV_per_atom": 0.43, "unenhanced_sommerfeld_coefficient_mJ_per_K2_per_mol_of_atoms": 1.01, "density_g_per_cm3": 4.81, "volume_Å3_per_atom": 18.46, "magnetic_order": "none", "dimensions_of_bonding": 3, "is_polar": false, "nearest_neighbours_Å": {"Ni–Si": 2.21, "Y–Si": 3.04}, "neighbours": {"Y1": "8 Si at 3.04 Å and 4 Ni at 3.06 Å", "Y2": "10 Si (4 at 3.06, 2 at 3.09 and 4 at 3.10 Å) and 2 Ni at 3.09 Å", "Ni": "3 Si (2 at 2.21 and 1 at 2.22 Å) and 6 Y (4 at 3.06 and 2 at 3.09 Å)", "Si1": "1 Ni at 2.22 Å, 2 Si at 2.36 Å and 6 Y (4 at 3.04 and 2 at 3.09 Å)", "Si2": "1 Ni at 2.21 Å, 2 Si at 2.35 and 2.36 Å and 6 Y (2 at 3.04, 2 at 3.06 and 2 at 3.10 Å)"}, "shortest_distances_of_other_pairs_Å": {"Y–Y": 3.95}, "lowest_mixture_of_other_formulas": [{"formula": "YNiSi2", "space_group": "Cmcm", "share_of_atoms": 0.667, "formation_energy_eV_per_atom": -0.872, "structure_is_from": "the Materials Project"}, {"formula": "YSi", "space_group": "Cmcm", "share_of_atoms": 0.333, "formation_energy_eV_per_atom": -0.9, "structure_is_from": "the Materials Project"}], "energy_above_that_mixture_meV_per_atom": -24}, "structure": {"cell": {"a": 7.906, "b": 8.17, "c": 13.718}, "sites": [["Y", "8f", 0.25, 0.25, 0.25], ["Y", "8h", 0, 0.2454, 0], ["Ni", "8i", 0, 0, 0.3333], ["Si", "8i", 0, 0, 0.1716], ["Si", "16n", 0.241, 0, 0.4142]], "relaxed_in": "r²SCAN", "before_relaxation": {"source": "a calculated one from the Alexandria database", "space_group": "Fmmm", "cell": {"a": 7.944, "b": 8.14, "c": 13.795}, "sites": [["Y", "8f", 0.25, 0.25, 0.25], ["Y", "8h", 0, 0.245, 0], ["Ni", "8i", 0, 0, 0.3333], ["Si", "8i", 0, 0, 0.1714], ["Si", "16n", 0.2418, 0, 0.4144]]}}, "notes_on_the_results": {"notes": ["Another structure of this formula, one built by analogy with a form of Y₂PdSi₃, in space group P6/mmm, lies 4 meV per atom above the crystal, which counts as a tie, and has nearly the same volume.", "No lower state came from starting with parallel or opposed spins."]}, "run_times": {"relaxation_and_ground_state": ["The learned potential PET-OMat, first guess at the structure, which DFT may not use (12 atoms): 9 s on 4 vCPUs (AMD EPYC).", "r²SCAN single point, 7 runs (12 atoms): from 13 s (144 k-points, light settings) to 30 s (144 k-points, spin-polarised, light settings) on 4 vCPUs (AMD EPYC), summing to 2.5 min.", "r²SCAN single point, 4 runs (24 atoms, 72 k-points, spin-polarised, light settings): 12 to 14 s each on 16 vCPUs (AMD EPYC), summing to 53 s.", "r²SCAN relaxation, 2 runs (12 atoms): 12 s (192 k-points, 5 steps) and 14 s (400 k-points, 4 steps) on 16 vCPUs (AMD EPYC).", "r²SCAN single point with band energies (12 atoms, 200 k-points, bands at 193 k-points): 15 s on 16 vCPUs (AMD EPYC).", "Together these used 35 vCPU-minutes."]}}